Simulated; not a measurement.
{"formula": "RbKYb2P2", "space_group": "P4mm", "property": "effective masses", "method": {"name": "r²SCAN+rVV10 without spin–orbit coupling or phonons, as the bare bands' conductivity masses, averaged over each edge's carriers at 300 K", "program": "The DFT code and BoltzTraP2 26.3.1"}, "notes": ["A carrier's mass is the harmonic mean over directions.", "The distance to the next band is the least at one k-point, among the states within 0.1 eV of the edge.", "Spin–orbit coupling on its heavy atoms can change the masses markedly.", "Values are capped at 50 mₑ. A heavier mass is only rough, and the interpolation's noise can make it far too light.", "The remaining notes are on the crystal's structure and ground state.", "r²SCAN binds trivalent Yb too weakly, by about 0.6 eV for each Yb atom beyond its usual error, and divalent YbCl₂ by 0.4, in our tests against measurement.", "r²SCAN puts ytterbium's filled 4f states too high, so the real gap may be much wider than r²SCAN's.", "With spin–orbit coupling a gap in r²SCAN+rVV10 is usually too narrow, so it needn't be nearer the real one than the gap without."], "caution": "Some of these results are doubtful; see the notes after them.", "values": {"electron_mass_mₑ": 0.74, "electron_masses_by_direction_mₑ": {"in the ab plane": 0.99, "along c": 0.49}, "electron_density_of_states_mass_mₑ": 0.72, "effective_density_of_conduction_states_at_300_K_per_cm3": 1.5e+19, "conduction_bottom_at": "M", "distance_to_the_next_conduction_band_eV": 0.19, "hole_mass_mₑ": "over 50", "hole_masses_by_direction_mₑ": {"in the ab plane": 43, "along c": "over 50"}, "hole_density_of_states_mass_mₑ": "over 50", "valence_top_at": "A", "distance_to_the_next_valence_band_eV": 0.0}, "structure": {"cell": {"a": 4.92, "c": 7.656}, "sites": [["Rb", "1a", 0, 0, 0], ["K", "1b", 0.5, 0.5, 0.242], ["Yb", "2c", 0.5, 0, 0.6204], ["P", "1a", 0, 0, 0.4397], ["P", "1b", 0.5, 0.5, 0.8053]], "relaxed_in": "r²SCAN+rVV10", "starting_structure": "a calculated one from the Open Quantum Materials Database"}, "ground_state": {"method": "r²SCAN+rVV10", "program": "dft", "energy_above_hull_meV_per_atom": 69, "magnetic_order": "none"}, "notes_on_the_results": {"notes": ["The valence band comes within 0.02 eV of its top at M too.", "Holes, whose edge lies at A: 43.3 mₑ in the ab plane and 510 along c, with a harmonic mean of 62. Their band comes within 0.02 eV of that edge at M, where the gap counts as direct. Their density-of-states mass, with all bands and valleys, is 79 mₑ. At the edge's own wavevector, the next band lies 0.01 eV lower. Among the states within 0.1 eV of the edge, that vertical distance falls to zero.", "HSE06 puts the conduction bottom at Γ, so the electrons' masses may differ from these.", "HSE06 puts the valence top at M, so the holes' masses may differ from these.", "The gap of these bands, 0.13 eV, is well under HSE06's, 1.49, so their edges may be other states than the real ones, or have other shapes.", "A check of the slopes at some points suggests that the interpolation makes the holes about 12% too heavy.", "r²SCAN+rVV10 puts ytterbium's filled 4f states too high, so the holes here may be theirs where a real crystal's aren't.", "The remaining notes are on the crystal's structure and ground state.", "Spin–orbit coupling takes the ground state's density of states at the Fermi level from 0.00 to 3.88 per eV per atom."], "on_the_method": {"known_error": "We have no test on bands as narrow as its holes', whose masses depend strongly on the functional, and whose real carriers often hop as small polarons."}}, "run_times": {"this_property": ["r²SCAN+rVV10 single point with band energies, 3 runs (6 atoms, 128 k-points): from 6 s (bands at 1 k-point) to 35 s (bands at 68 k-points) on 4 vCPUs, summing to 57 s.", "r²SCAN+rVV10 single point with band energies, 3 runs (6 atoms, 128 k-points): from 12 s (bands at 154 k-points) to 19 s (bands at 320 k-points) on 16 vCPUs (Intel Xeon), summing to 50 s.", "BoltzTraP2, band interpolation and Boltzmann transport (6 atoms, 16 bands, 222 irreducible k-points): 8 s on 4 vCPUs (Intel Xeon).", "Together these used 18 vCPU-minutes."]}}